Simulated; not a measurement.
{"formula": "K2ZnGeBr6", "space_group": "R3", "property": "effective masses", "method": {"name": "r²SCAN+rVV10 without spin–orbit coupling or phonons, as the bare bands' conductivity masses, averaged over each edge's carriers at 300 K", "program": "The DFT code and BoltzTraP2 26.3.1", "known_error": "In our tests against HSE06 with spin–orbit coupling, r²SCAN's mean masses were 8% off for the electrons of 12 semiconductors and 13% off for the holes of nine, which were mostly too light."}, "notes": ["A carrier's mass is the harmonic mean over directions.", "The distance to the next band is the least at one k-point, among the states within 0.1 eV of the edge.", "Coordinates of k are in the reciprocal axes of the conventional cell.", "The remaining notes are on the crystal's structure and ground state.", "The gap of a halide in r²SCAN+rVV10 is typically 25 to 35% too narrow, by our tests."], "caution": "The crystal's structure or ground state is in some doubt; see the notes after the results.", "values": {"electron_mass_mₑ": 0.63, "electron_masses_by_direction_mₑ": {"in the ab plane": 0.64, "along c": 0.6}, "electron_density_of_states_mass_mₑ": 0.62, "effective_density_of_conduction_states_at_300_K_per_cm3": 1.2e+19, "conduction_bottom_at": "zone-boundary point k = (0, 0, 1.5)", "distance_to_the_next_conduction_band_eV": 1.48, "hole_mass_mₑ": 2.8, "hole_masses_by_direction_mₑ": {"in the ab plane": 5.0, "along c": 1.5}, "hole_density_of_states_mass_mₑ": 9.5, "effective_density_of_valence_states_at_300_K_per_cm3": 7.4e+20, "valence_top_at": "near k = (0.42, −0.25, 1.44)", "distance_to_the_next_valence_band_eV": 0.95}, "structure": {"cell": {"a": 7.551, "c": 20.482}, "sites": [["K", "3a", 0, 0, 0], ["K", "3a", 0, 0, 0.4882], ["Zn", "3a", 0, 0, 0.2316], ["Ge", "3a", 0, 0, 0.765], ["Br", "9b", 0.0697, 0.3325, 0.8807], ["Br", "9b", 0.0908, 0.7497, 0.3708]], "relaxed_in": "r²SCAN+rVV10", "starting_structure": "a calculated one from the Alexandria database"}, "ground_state": {"method": "r²SCAN+rVV10", "program": "dft", "energy_above_hull_meV_per_atom": 60, "magnetic_order": "none"}, "notes_on_the_results": {"notes": ["The remaining notes are on the crystal's structure and ground state.", "The crystal's relaxation moved far from the starting structure."]}, "run_times": {"this_property": ["r²SCAN+rVV10 single point with band energies, 2 runs (10 atoms, 3×3×3 k-mesh): 8 s (bands at 1 k-point) and 23 s (bands at 35 k-points) on 4 vCPUs (Intel Xeon).", "r²SCAN+rVV10 single point with band energies, 4 runs (10 atoms, 3×3×3 k-mesh): from 11 s to 30 s (both of those: bands at 320 k-points) on 16 vCPUs, summing to 83 s.", "BoltzTraP2, band interpolation and Boltzmann transport (10 atoms, 2 bands, 524 irreducible k-points): 3 s on 4 vCPUs (AMD EPYC).", "Together these used 24 vCPU-minutes."]}}